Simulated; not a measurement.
{"formula": "(NH4)2VOF4", "space_group": "Pna2_1", "property": "Bader charges", "method": {"name": "r²SCAN+U+rVV10 (U = 1 eV on V), with Bader's analysis of the density", "program": "our DFT code", "known_error": "In our tests on over 100 crystals, our DFT code's and VASP's mean charges of an element differed by 0.01 e in the median, and by about 0.3 e at most, in perchlorates, where our DFT code's match a calculation with all the electrons."}, "notes": ["A Bader charge is not an oxidation state: in a salt it's usually smaller, and in an alloy it also counts how the atoms share the space.", "Our own script averages the atoms' charges, and gives any maximum of the density on a bond between two like atoms of a non-metal or metalloid to those atoms.", "The remaining notes are on the crystal's structure and ground state.", "r²SCAN+U+rVV10 can choose the wrong magnetic order, or give one to a crystal that really has none.", "A U can give moments to a compound with one d electron that really has none, as it does the metal SrVO₃, and VO₂, whose ions really pair."], "caution": "The crystal's structure or ground state is in some doubt; see the notes after the results.", "structure": {"cell": {"a": 7.562, "b": 11.701, "c": 5.7}, "sites": [["N", "4a", 0.0079, 0.233, 0], ["N", "4a", 0.1599, 0.4103, 0.4927], ["H", "4a", 0.0259, 0.7784, 0.6734], ["H", "4a", 0.0384, 0.1555, 0.9281], ["H", "4a", 0.0483, 0.3685, 0.5475], ["H", "4a", 0.092, 0.7282, 0.4069], ["H", "4a", 0.1138, 0.2876, -0.0068], ["H", "4a", 0.1531, 0.4236, 0.3149], ["H", "4a", 0.1735, 0.488, 0.5783], ["H", "4a", 0.2286, 0.8621, 1.0232], ["V", "4a", 0.1683, 0.0709, 0.5145], ["O", "4a", 0.2006, 0.6333, 0.1984], ["F", "4a", -0.0028, 0.1898, 0.4701], ["F", "4a", 0.0055, 1.0112, 0.7554], ["F", "4a", 0.2118, 0.6107, 0.7331], ["F", "4a", 0.221, 0.4229, 1.0037]], "relaxed_in": "r²SCAN+U+rVV10 (U = 1 eV on V)", "starting_structure": "a calculated one from the Materials Project"}, "values": {"mean_charges_e": {"N": -1.17, "H": 0.51, "V": 2.25, "O": -0.92, "F": -0.76}, "mean_basin_volumes_Å3": {"N": 14.2, "H": 2.4, "V": 7.0, "O": 15.5, "F": 14.0}}, "ground_state": {"method": "r²SCAN+U+rVV10", "program": "our DFT code", "energy_above_hull_meV_per_atom": 8, "magnetic_order": "ferromagnetic", "kind_of_order_is_decided_in_this_method": false}, "notes_on_the_results": {"notes": ["The remaining notes are on the crystal's structure and ground state.", "The magnetic order is undecided, since the lowest states are too close to rank with confidence."]}, "run_times": {"this_property": ["Our DFT code, r²SCAN+U+rVV10 single point with Bader charges (64 atoms, 80 k-points, spin-polarised): 2.4 min on 16 vCPUs (AMD EPYC)."]}}